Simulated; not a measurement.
{"formula": "Ag3ZrI2Cl6", "space_group": "C2/m", "property": "magnetic ground state among collinear orders", "method": {"name": "r²SCAN+rVV10", "program": "dft", "known_error": "On oxides and halides that come out as metals without a U in our tests, it told rightly whether a magnet has a net moment or is an antiferromagnet in 25 of 44, and gave moments to 32 of 38 that have no magnetic order. Its competing phases and elements may have used any of our builds. Put on one zero, their energies agreed within 0.13 meV per atom in nine of ten, but about one magnetic run in fifty ended in another state."}, "notes": ["The values leave out spin–orbit coupling."], "caution": "Some of these results are doubtful; see the notes after them.", "values": {"magnetic_order": "none", "kind_of_order_is_decided_in_this_method": true, "net_moment_μB_per_formula_unit": 0.0}, "structure": {"cell": {"a": 14.106, "b": 7.559, "c": 6.012, "beta": 91.54}, "sites": [["Ag", "2a", 0, 0, 0], ["Ag", "4f", 0.25, 0.25, 0.5], ["Zr", "2d", 0, 0.5, 0.5], ["I", "4i", 0.1817, 0, 0.2019], ["Cl", "4i", 0.3635, 0, 0.7463], ["Cl", "8j", 0.0773, 0.2638, 0.7298]], "relaxed_in": "r²SCAN+rVV10", "starting_structure": "a calculated one from the Alexandria database"}, "ground_state": {"method": "r²SCAN+rVV10", "program": "dft", "energy_above_hull_meV_per_atom": 40}, "notes_on_the_results": {"notes": ["No lower state came from starting with parallel or opposed spins. The first, coarse run had moments, which died in the relaxation.", "The ground state's Fermi level lies about 0.2 eV below a gap of about 2.2 eV, with 1 hole between them for every 12 atoms.", "By the formula's charges, there are holes on its Ag or its anions, which r²SCAN+rVV10 may spread too far. So the real crystal may have moments or a gap, as most other salts with such holes do in our calculations."]}}